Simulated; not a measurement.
{"series": "H replaced by I (1 for each (1×1) cell), on H-ended (100) faces of the class: group IV", "what_changes": "the material, and with it the slab's cell and thickness", "about": "These values are gathered from the members' own records, and the series may have further members that aren't given here. A pair of members is compared in the methods that have both. The methods disagree on it if two put it in opposite orders, each by more than any stated margin, and it's otherwise too close to tell if one is within that margin. Signs are counted likewise. A percentage is null where the mean size is within the margin. Agreement between methods doesn't show that they're right.", "quantities": [{"quantity": "the mean energy of H(surface) + HI(g) → I(surface) + H₂(g), in eV", "methods_and_checks": ["r²SCAN+rVV10, on the lowest structures that a search on learned potentials and DFT's relaxations found. A mean or a change counts from the starting surface. RPBE, rev-vdW-DF2 and HSE06 are single points on the r²SCAN+rVV10 structures and lattice, and of those only rev-vdW-DF2 has dispersion. The cell keeps the untreated lattice, so a modified layer can be strained. Energies have no zero-point, thermal or spin–orbit terms, and none is a barrier. Against measurements, r²SCAN+rVV10 overbound atoms on metals by a mean 12% of their bonds (28% for halogens), where RPBE erred by 5%, and its shifts of levels were off by 38%. Both missed our marks. No binding energy was checked on a semiconductor."], "members": [{"member": "Ge(100)-(2×1), with one H on each dimer atom, at 6.3 per nm²", "note": "The added atoms lie on the surface, and break none of its back bonds.", "r²SCAN+rVV10": -0.89, "RPBE": -0.54, "rev-vdW-DF2": -0.91, "HSE06": -0.61}, {"member": "Si(100)-(2×1), with one H on each dimer atom, at 6.8 per nm²", "note": "The added atoms lie on the surface, and break none of its back bonds.", "r²SCAN+rVV10": -0.8, "RPBE": -0.38, "rev-vdW-DF2": -0.79, "HSE06": -0.5}, {"member": "Si₀.₅Ge₀.₅(100)-(2×1), with one H on each dimer atom, at 6.5 per nm²", "note": "The added atoms lie on the surface, and break none of its back bonds.", "r²SCAN+rVV10": -0.85, "RPBE": -0.46, "rev-vdW-DF2": -0.86, "HSE06": -0.56}], "agreement": {"margin": 0.03, "all methods": {"on_each_member's_sign": {"agree": 3, "disagree": 0}, "on_each_pair's_order": {"agree": 3, "disagree": 0}}, "RPBE against r²SCAN+rVV10": {"on_each_member's_sign": {"agree": 3, "disagree": 0}, "on_each_pair's_order": {"agree": 3, "disagree": 0}, "mean_difference": 0.387, "mean_absolute_difference_as_percent_of_the_mean_size": 45.7, "mean_absolute_difference_in_changes_between_members_as_percent_of_their_mean_size": 77.8}, "rev-vdW-DF2 against r²SCAN+rVV10": {"on_each_member's_sign": {"agree": 3, "disagree": 0}, "on_each_pair's_order": {"agree": 3, "disagree": 0}, "mean_difference": -0.00667, "mean_absolute_difference_as_percent_of_the_mean_size": 1.6, "mean_absolute_difference_in_changes_between_members_as_percent_of_their_mean_size": 33.3}, "HSE06 against r²SCAN+rVV10": {"on_each_member's_sign": {"agree": 3, "disagree": 0}, "on_each_pair's_order": {"agree": 3, "disagree": 0}, "mean_difference": 0.29, "mean_absolute_difference_as_percent_of_the_mean_size": 34.3, "mean_absolute_difference_in_changes_between_members_as_percent_of_their_mean_size": 22.2}}}, {"quantity": "the rise of the vacuum level over the slab's inside, in eV", "methods_and_checks": ["r²SCAN+rVV10, on the lowest structures that a search on learned potentials and DFT's relaxations found. A mean or a change counts from the starting surface. RPBE, rev-vdW-DF2 and HSE06 are single points on the r²SCAN+rVV10 structures and lattice, and of those only rev-vdW-DF2 has dispersion. The cell keeps the untreated lattice, so a modified layer can be strained. Energies have no zero-point, thermal or spin–orbit terms, and none is a barrier. Against measurements, r²SCAN+rVV10 overbound atoms on metals by a mean 12% of their bonds (28% for halogens), where RPBE erred by 5%, and its shifts of levels were off by 38%. Both missed our marks. No binding energy was checked on a semiconductor."], "members": [{"member": "Ge(100)-(2×1), with one H on each dimer atom, at 6.3 per nm²", "r²SCAN+rVV10": 0.84, "RPBE": 0.72, "rev-vdW-DF2": 0.73, "HSE06": 0.89}, {"member": "Si(100)-(2×1), with one H on each dimer atom, at 6.8 per nm²", "r²SCAN+rVV10": 0.5, "RPBE": 0.39, "rev-vdW-DF2": 0.43, "HSE06": 0.56}, {"member": "Si₀.₅Ge₀.₅(100)-(2×1), with one H on each dimer atom, at 6.5 per nm²", "r²SCAN+rVV10": 0.72, "RPBE": 0.61, "rev-vdW-DF2": 0.63, "HSE06": 0.77}], "agreement": {"margin": 0.03, "all methods": {"on_each_member's_sign": {"agree": 3, "disagree": 0}, "on_each_pair's_order": {"agree": 3, "disagree": 0}}, "RPBE against r²SCAN+rVV10": {"on_each_member's_sign": {"agree": 3, "disagree": 0}, "on_each_pair's_order": {"agree": 3, "disagree": 0}, "mean_difference": -0.113, "mean_absolute_difference_as_percent_of_the_mean_size": 16.5, "mean_absolute_difference_in_changes_between_members_as_percent_of_their_mean_size": 2.9}, "rev-vdW-DF2 against r²SCAN+rVV10": {"on_each_member's_sign": {"agree": 3, "disagree": 0}, "on_each_pair's_order": {"agree": 3, "disagree": 0}, "mean_difference": -0.09, "mean_absolute_difference_as_percent_of_the_mean_size": 13.1, "mean_absolute_difference_in_changes_between_members_as_percent_of_their_mean_size": 11.8}, "HSE06 against r²SCAN+rVV10": {"on_each_member's_sign": {"agree": 3, "disagree": 0}, "on_each_pair's_order": {"agree": 3, "disagree": 0}, "mean_difference": 0.0533, "mean_absolute_difference_as_percent_of_the_mean_size": 7.8, "mean_absolute_difference_in_changes_between_members_as_percent_of_their_mean_size": 2.9}}}]}